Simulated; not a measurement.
{"step": "NO* → N* + O*", "face": "CoSi₂(110)", "about": "Part of a network of reactions for the thermal atomic layer deposition of CoSi2 on itself. The slab was cut from the crystal at rev-vdW-DF2's lattice (a = 5.349 Å), and is 7.6 Å thick, with its lowest 60% of atoms held and Co and Si outermost. In rev-vdW-DF2 its surface energy is 16% above that of the lowest face that was tried, (111), at chemical potentials midway between those of the film's equilibria with its two neighbouring solids. In rev-vdW-DF2's tests of this slab with Cl, CO and an adatom, a finer k-mesh than the energies' moved an energy of adsorption by up to 0.03 eV (1.8%), a wider cell (where the site was the same) by 0.02 eV (1.3%), and more held layers by 0.03 eV (1.8%), where the percentages are of those energies' mean size.", "method": "Plane-wave PAW DFT in our DFT code. rev-vdW-DF2 made the structures and vibrations, from starts that learned potentials proposed, and r²SCAN+rVV10, optB88-vdW and RPBE are single points on those structures. optB88-vdW is close kin to rev-vdW-DF2, so their agreement shows little, and RPBE has no dispersion, so it binds large fragments too weakly. A star marks what is adsorbed. Each fragment is alone in its cell on a clean face, where a film that grows is crowded and rough. Energies are electronic, with no zero-point energy unless they say so. The slab is Co30Si60, with its lowest 54 atoms held, in a cell of 1.21 nm² by 22.5 Å, with a dipole correction. Its k-mesh is 2×2 shifted for structures and 3×3 shifted for energies, which are extrapolated from a Gaussian smearing of 0.2 eV. Each energy had a search for lower electronic states. rev-vdW-DF2's also tested for a magnet, and the other methods have spin only where it found one. Wavenumbers are with the slab held still, so by the reduced mass the stretch of a bond to one of its atoms is too low, by up to about half where that atom is much the lighter. Reactants and products are each at their lowest found, and apart, from runs that aren't among those timed here. Atoms count as bonded within 1.22 times the sum of their covalent radii plus 0.1 Å, and hollows of different stacking aren't told apart.", "search": "The learned potential PET-MAD began 18 scans and 40 guesses with the bonds half made, and refined the lowest, which it also tried at 24 other places. Another learned potential climbed from 32 copies of the lowest tops. DFT tried 4 of the lowest paths, and a lower one may exist. Moves between sites and conformers are taken to be faster than the step. One calculator jumped between all these structures, which is the likely cause of any warning on its trajectory's energy.", "known_errors": ["Against 15 barriers of small molecules on Ru, Rh, Ir and NiAl, derived from measurements (three are those of functionals that match molecular beams, one of them RPBE), the mean absolute error was 0.41 eV (46% of the mean size) in rev-vdW-DF2, 0.50 (55%) in r²SCAN+rVV10, 0.35 (39%) in optB88-vdW and 0.16 (18%) in RPBE. On average rev-vdW-DF2 put the 7 from the gas 0.56 eV (77%) too low, the 5 splittings on the surface 0.29 eV (31%) too low and the 3 recombinations 0.28 eV (22%) too high. In rev-vdW-DF2, 29 differences between them of over 0.2 eV (0.87 on average) were 58% off, and 86% had the right sign. So rev-vdW-DF2 missed our pass mark (0.2 eV and 25%, with differences under 50% off and 85% right in sign). RPBE met it. Trends between faces are barely tested. No measured case had a halogen, a precursor or a large ligand, or was on Mo or a silicide.", "A random 162 steps were searched again on PET-MAD alone, about three times as hard and from another seed. In rev-vdW-DF2 its top was over 0.1 eV lower (about 14% of a typical barrier) in 24, and that much higher in 11. Only 10 of the lower ones were converged saddles that lead to the products, and those were at most 0.5 eV lower.", "As a test of the program alone, VASP made r²SCAN+rVV10 single points on the same structures for 1099 steps of smaller fragments without spin. Its barriers differed from our DFT code's by a mean 0.004 eV (0.6% of their mean size), and by at most 0.03."], "outcome": "The top is a saddle that was converged on DFT's forces, with a negative curvature along its mode. DFT relaxations from its two sides gave the structures before and after it. Those could stop at 0.05 eV/Å, so either may be a shelf and no true minimum.", "top_above_the_reactants_eV": {"rev-vdW-DF2": 0.26, "r²SCAN+rVV10": 0.23, "optB88-vdW": 0.07, "RPBE": 0.64, "range": "0.57 eV, 190% of their mean size (0.19 eV without RPBE)"}, "reaction_energy_eV": {"rev-vdW-DF2": -2.87, "r²SCAN+rVV10": -3.23, "optB88-vdW": -3.03, "RPBE": -2.36, "range": "0.87 eV, 30% of their mean size (0.36 eV without RPBE)", "signs": "agree"}, "rates": {"about": "By transition-state theory, at kT/h over the highest in free energy of the top and the two sides, with no tunnelling, diffusion or count of equivalent paths. Where two fragments meet, a constant is per site, and is to be multiplied by both coverages. The adsorbate's atoms vibrate harmonically on a rigid slab, with imaginary modes and those under 50 cm⁻¹ raised to that, which understates the entropy of what is loosely bound.", "°C": [200, 300, 400], "forward": {"rev-vdW-DF2_zero_point_change_to_the_top_eV": -0.07, "rev-vdW-DF2_prefactor_over_the_top_at_300_°C_per_s": "5.5e+11", "log10_rate_constant_per_s": {"rev-vdW-DF2": [9.7, 10.0, 10.3], "r²SCAN+rVV10": [10.0, 10.3, 10.6], "optB88-vdW": [11.6, 11.7, 11.7], "RPBE": [5.6, 6.7, 7.5], "range": [6.0, 5.0, 4.2], "range_without_RPBE": [1.9, 1.7, 1.4]}}, "backward": {"rev-vdW-DF2_zero_point_change_to_the_top_eV": -0.04, "rev-vdW-DF2_prefactor_over_the_top_at_300_°C_per_s": "6.0e+12", "log10_rate_constant_per_s": {"rev-vdW-DF2": [-20.1, -14.3, -10.3], "r²SCAN+rVV10": [-23.6, -17.2, -12.7], "optB88-vdW": [-19.8, -14.1, -10.1], "RPBE": [-18.7, -13.2, -9.3], "range": [4.9, 4.0, 3.4], "range_without_RPBE": [3.8, 3.1, 2.6]}}}, "in_rev-vdW-DF2": {"apart": {"NO*": "N to 1 Co", "N*": "N to 1 Co and 2 Si", "O*": "O to 2 Si"}, "along_the_path": {"before": {"eV_against_the_top_on_the_structures_mesh": -0.14, "parting_N1–O2_Å": 1.48, "bonded": "N to 1 Co and 1 Si; O to 1 Co and 1 Si"}, "top": {"eV_against_the_top_on_the_structures_mesh": 0.0, "parting_N1–O2_Å": 1.8, "bonded": "N to 1 Co and 1 Si; O to 1 Co and 1 Si"}, "after": {"eV_against_the_top_on_the_structures_mesh": -0.85, "parting_N1–O2_Å": 2.89, "bonded": "N to 1 Co and 1 Si; O to 1 Co and 1 Si"}}, "at_the_top": {"bonds_to_the_slab_Å": {"N1–Si(s)": [1.77], "N1–Co(s)": [1.79], "O2–Si(s)": [1.68], "O2–Co(s)": [2.05]}, "bader_charge_e": -2.09, "bader_charges_e": {"N1": -1.01, "O2": -1.08}, "work_function_eV": {"clean": 5.09, "with_it": 5.29}, "d_band_centre_of_the_bonded_atoms_when_clean_eV": -1.17, "largest_move_of_a_slab_atom_Å": 0.58, "wavenumbers_cm-1": "369i 244 274 443 553 603", "structure_Å": "N1 0.00 0.00 1.06; O2 1.75 0.42 1.18; Co(s) 0.37 1.42 0.03; Si(s) -0.11 -1.53 0.19; Si(s) 2.67 -0.56 0.17"}}, "run_times": ["a search for a fragment's poses with the learned potential PET-MAD (92 atoms): 295 s on 16 vCPUs (Intel Xeon).", "a search for a step's saddles with the learned potential PET-MAD (92 atoms): 594 s on 16 vCPUs (Intel Xeon).", "rev-vdW-DF2 search for a saddle and its ends in our DFT code, with the learned potential PET-MAD choosing the steps, 2 runs (92 atoms): 660 to 1,071 s each on 16 vCPUs (AMD EPYC).", "rev-vdW-DF2 relaxation of a slab in our DFT code (90 atoms): 25 s on 16 vCPUs (AMD EPYC).", "rev-vdW-DF2 single point on a slab in our DFT code, with a search for lower electronic states, 3 runs (90 to 92 atoms): 28 to 472 s each on 16 vCPUs (AMD EPYC, Intel Xeon).", "r²SCAN+rVV10 single point on a slab in our DFT code, with a search for lower electronic states, 2 runs (90 to 92 atoms): 109 to 234 s each on 16 vCPUs (AMD EPYC, Intel Xeon).", "optB88-vdW single point on a slab in our DFT code, with a search for lower electronic states, 2 runs (90 to 92 atoms): 46 to 64 s each on 16 vCPUs (AMD EPYC, Intel Xeon).", "RPBE single point on a slab in our DFT code, with a search for lower electronic states, 2 runs (90 to 92 atoms): 44 to 50 s each on 16 vCPUs (AMD EPYC, Intel Xeon).", "searches for saddles and their ends with a learned potential, and not DFT (92 atoms): 22 s on one shared H100.", "rev-vdW-DF2 force constants of an adsorbate by finite differences in our DFT code (92 atoms): 144 s on 16 vCPUs (AMD EPYC)."]}